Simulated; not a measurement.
{"formula": "Pr3Au3Sb4", "space_group": "I-43d", "property": "effective masses", "method": {"name": "r²SCAN+rVV10 without spin–orbit coupling or phonons, as the bare bands' conductivity masses, averaged over each edge's carriers at 300 K", "program": "Our DFT code and BoltzTraP2 26.3.1", "known_error": "We have no test with 4f electrons in the core, and in our tests against HSE06 with spin–orbit coupling, r²SCAN's mean masses were 8% off for the electrons of 12 semiconductors and 13% off for the holes of nine, which were mostly too light."}, "notes": ["The distance to the next band is the least at one k-point, among the states within 0.1 eV of the edge.", "Spin–orbit coupling on its heavy atoms can change the masses markedly.", "Real 4f levels, which are left out, can lie within the gap, and then take the place of a band edge.", "Spin–orbit coupling splits a degenerate valence top, and in our tests on nine cubic crystals made the holes' density-of-states mass 1.8 times lighter.", "Coordinates of k are in the reciprocal axes of the conventional cell.", "The remaining notes are on the crystal's structure and ground state.", "Pr is calculated as trivalent, with its 4f electrons held in the core, so their moment and levels are left out. Its PAW file is pslibrary's, regenerated with an added f projector that was set by agreement with VASP.", "Without spin–orbit coupling, a narrow gap in r²SCAN+rVV10 of a compound of Sb, Te, Hg or Tl can be too wide as well as too narrow.", "With spin–orbit coupling a gap in r²SCAN+rVV10 is usually too narrow, so it needn't be nearer the real one than the gap without.", "The ground state's values with spin–orbit coupling are our DFT code's without it, plus the changes that VASP finds in r²SCAN, since our DFT code can't add it with our PAW files that hold 4f electrons in the core."], "caution": "The crystal's structure or ground state is in some doubt; see the notes after the results.", "structure": {"cell": {"a": 10.079}, "sites": [["Pr", "12a", 0.375, 0, 0.25], ["Au", "12b", 0.875, 0, 0.25], ["Sb", "16c", 0.0852, 0.0852, 0.0852]], "relaxed_in": "r²SCAN+rVV10", "starting_structure": "a calculated one from the Materials Project"}, "values": {"electron_mass_mₑ": 0.28, "electron_density_of_states_mass_mₑ": 0.43, "effective_density_of_conduction_states_at_300_K_per_cm3": 7.2e+18, "conduction_bottom_at": "Γ", "distance_to_the_next_conduction_band_eV": 0.0, "hole_mass_mₑ": 1.3, "hole_density_of_states_mass_mₑ": 6.1, "effective_density_of_valence_states_at_300_K_per_cm3": 3.7e+20, "valence_top_at": "near k = (0.34, 0, 0)", "distance_to_the_next_valence_band_eV": 0.0}, "ground_state": {"method": "r²SCAN+rVV10", "program": "our DFT code", "energy_above_hull_meV_per_atom": 0, "magnetic_order_without_4f_moments": "none"}, "notes_on_the_results": {"notes": ["Two bands meet at the conduction bottom, to within 5 meV.", "Two bands meet at the valence top, to within 5 meV.", "The remaining notes are on the crystal's structure and ground state.", "The ground state's band edges weren't searched for again with spin–orbit coupling, so its gap with that may be too wide."]}, "run_times": {"this_property": ["Our DFT code, r²SCAN+rVV10 single point with band energies, 7 runs (20 atoms, 4×4×4 k-mesh): from 17 s (bands at 10 k-points) to 2.1 min (bands at 320 k-points) on 16 vCPUs (AMD EPYC), summing to 8.4 min.", "Our DFT code, r²SCAN+rVV10 single point with band energies (20 atoms, 4×4×4 k-mesh, bands at 1 k-point): 31 s on 4 vCPUs (AMD EPYC).", "BoltzTraP2, band interpolation and Boltzmann transport (20 atoms, 6 bands, 431 irreducible k-points): 8 s on 4 vCPUs (AMD EPYC).", "Together these used 2.3 vCPU-hours."]}}